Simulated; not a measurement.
{"formula": "Cu2ZnSiSe4", "space_group": "Pmn2_1", "property": "dielectric response", "method": {"name": "r²SCAN perturbation theory, at 0 K", "program": "dft", "known_error": "In our tests against measurements, in r²SCAN, electronic permittivities over 5, in transition metals' compounds, were typically 16% too high (12 crystals), and static ones under 20 in those compounds were 13% off (10, mostly measured at room temperature)."}, "notes": ["In our tests on crystals that have gaps under 1.5 eV and no Pb or Bi, the electronic permittivity was up to 40% off.", "Our six compounds of Cu had electronic permittivities 15 to 38% too high.", "The indices and the reflectance, at normal incidence, hold well below the gap and above the vibrations, and the polarisability is by Clausius and Mossotti's relation. A single permittivity is a mean over directions, and the single index and the reflectance follow from the mean electronic permittivity. The principal indices are listed lowest first, and the birefringence is their spread.", "Tensors have x along a and y in the plane of a and b, and a Born tensor is that of the atom at its site's listed position, with a row for each direction of the field. An element's sites are numbered in the structure's order.", "The listed frequencies are harmonic, at Γ and transverse, with each degenerate set given once. Stability away from Γ wasn't calculated.", "The static permittivity is for a cell that keeps its shape, so it leaves out any part from a piezoelectric strain.", "The remaining notes are on the crystal's structure and ground state.", "r²SCAN puts Cu's and Ag's filled d levels too high, so such a compound's gap is typically 0.6 to 1.1 eV too narrow, and can close."], "values": {"static_permittivity": 10.1, "electronic_permittivity": 8.03, "ionic_permittivity": 2.08, "refractive_index": 2.83, "principal_refractive_indices": [2.777, 2.842, 2.88], "birefringence": 0.102, "reflectance_below_the_gap": 0.229, "electronic_polarisability_Å3_per_formula_unit": 28.3, "static_permittivity_tensor": [[10.4, 0, 0], [0, 9.54, 0], [0, 0, 10.4]], "electronic_permittivity_tensor": [[7.71, 0, 0], [0, 8.08, 0], [0, 0, 8.29]], "born_charges_e": [{"site": "Cu", "mean": 0.78, "tensor": [[0.72, -0.08, -0.06], [0.01, 0.81, -0.04], [0.05, 0.07, 0.8]]}, {"site": "Zn", "mean": 2.13, "tensor": [[2.35, 0, 0], [0, 1.81, 0.15], [0, -0.24, 2.22]]}, {"site": "Si", "mean": 2.57, "tensor": [[2.63, 0, 0], [0, 2.35, -0.07], [0, 0.1, 2.74]]}, {"site": "Se1", "mean": -1.6, "tensor": [[-0.86, 0, 0], [0, -1.96, -0.62], [0, -0.48, -1.97]]}, {"site": "Se2", "mean": -1.55, "tensor": [[-0.87, 0, 0], [0, -1.5, 0.34], [0, 0.43, -2.26]]}, {"site": "Se3", "mean": -1.55, "tensor": [[-2.34, -0.17, 0.11], [-0.13, -1.16, 0.24], [0.14, 0.13, -1.16]]}], "infrared_active_frequencies_cm-1": [58, 63, 71, 73, 76, 89, 98, 101, 102, 107, 135, 143, 155, 156, 166, 169, 173, 177, 181, 189, 193, 197, 198, 209, 210, 215, 216, 217, 222, 224, 378, 387, 400, 404, 413], "permittivity_that_each_adds": [0.01, 0.11, 0.01, 0.0, 0.01, 0.0, 0.0, 0.01, 0.01, 0.02, 0.08, 0.1, 0.02, 0.28, 0.11, 0.0, 0.04, 0.02, 0.01, 0.08, 0.14, 0.01, 0.13, 0.07, 0.02, 0.01, 0.0, 0.0, 0.05, 0.1, 0.22, 0.22, 0.01, 0.01, 0.15], "other_optical_frequencies_cm-1": [48, 58, 71, 88, 139, 179, 184, 198, 212, 384], "highest_polar_longitudinal_frequency_cm-1": 425}, "structure": {"cell": {"a": 7.738, "b": 6.772, "c": 6.452}, "sites": [["Cu", "4b", 0.2478, 0.1732, 0], ["Zn", "2a", 0, 0.3484, 0.4899], ["Si", "2a", 0, 0.6688, 0.99], ["Se", "2a", 0, 0.3494, 0.8726], ["Se", "2a", 0, 0.6813, 0.3472], ["Se", "4b", 0.2399, 0.8369, 0.8704]], "relaxed_in": "r²SCAN", "starting_structure": "a calculated one from the Materials Project"}, "ground_state": {"method": "r²SCAN", "program": "dft", "energy_above_hull_meV_per_atom": 4, "magnetic_order": "none"}, "notes_on_the_results": {"notes": ["Of the 2.08 that the ions add to the mean permittivity, 0.28 comes from the vibration at 156 cm⁻¹ (kinetic energy 35% Cu, 32% Se and 29% Zn), 0.22 from that at 387 cm⁻¹ (83% Si and 17% Se) and 0.22 from that at 378 cm⁻¹ (83% Si and 16% Se). The lowest vibration that adds 0.1 or more is at 63 cm⁻¹ (38% Se, 31% Zn and 30% Cu), and adds 0.11. The polar vibrations' mean frequency, weighted by what each adds and taken over inverse squares, is 159 cm⁻¹.", "The lowest optical vibration's kinetic energy is 54% Cu and 46% Se, and the highest one's 83% Si and 16% Se."]}, "run_times": {"this_property": ["r²SCAN DFPT Γ-point phonons, permittivity and Born charges with their ground state (16 atoms, 72 k-points, 1,440-point k-mesh for the field's response in a reduced basis): 43 min on 16 vCPUs (AMD EPYC)."]}}